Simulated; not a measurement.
{"formula": "Ir3PdAl4", "space_group": "P4/mmm", "property": "Bader charges", "method": {"name": "r²SCAN, with Bader's analysis of the density", "program": "our DFT code", "known_error": "In our tests on over 100 crystals, our DFT code's and VASP's mean charges of an element differed by 0.01 e in the median, and by about 0.3 e at most, in perchlorates, where our DFT code's match a calculation with all the electrons."}, "notes": ["Sites are numbered by element in the order of the structure's list, and are given only where an element's atoms differ by 0.05 e or more.", "A Bader charge is not an oxidation state: in a salt it's usually smaller, and in an alloy it also counts how the atoms share the space.", "Our own script averages the atoms' charges, and gives any maximum of the density on a bond between two like atoms of a non-metal or metalloid to those atoms.", "Electrons between the atoms, as in an electride, count as an atom's unless the density has a maximum there.", "The values leave out spin–orbit coupling."], "structure": {"cell": {"a": 4.277, "c": 5.95}, "sites": [["Ir", "1a", 0, 0, 0], ["Ir", "1b", 0, 0, 0.5], ["Ir", "1c", 0.5, 0.5, 0], ["Pd", "1d", 0.5, 0.5, 0.5], ["Al", "4i", 0, 0.5, 0.2504]], "relaxed_in": "r²SCAN", "starting_structure": "a calculated one from the Alexandria database"}, "values": {"mean_charges_e": {"Ir": -2.49, "Pd": -1.42, "Al": 2.22}, "charges_of_unlike_sites_e": {"Ir1": -2.26, "Ir2": -2.72, "Ir3": -2.48}, "mean_basin_volumes_Å3": {"Ir": 23.9, "Pd": 19.0, "Al": 4.5}}, "ground_state": {"method": "r²SCAN", "program": "our DFT code", "energy_above_hull_meV_per_atom": 38, "magnetic_order": "none"}, "run_times": {"this_property": ["Our DFT code, r²SCAN single point with Bader charges (8 atoms, 768 k-points): 20 s on 4 vCPUs (AMD EPYC)."]}}